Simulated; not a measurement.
{"formula": "Rb2GeSi3O9", "space_group": "P6_3/m", "property": "Seebeck coefficient against doping and temperature", "of": {"carriers": "holes"}, "method": {"name": "Boltzmann equation at a constant relaxation time, on r²SCAN's bands with spin–orbit coupling", "program": "The DFT code and BoltzTraP2 26.3.1", "known_error": "In our only tests with gaps over 1 eV in r²SCAN, on three oxides and TiCoSb, whose gaps reach 2.2 eV, it fell short of all 14 measured coefficients, typically by a third. Our checks add no k-points between the lines that a note describes, so a value can occasionally be off by several times what they show, above all where many bands cross near an edge, as in a supercell."}, "notes": ["Each mass is that of one parabolic band with as many holes and the same conductivity or Seebeck coefficient.", "The values without an axis are for grains of all orientations side by side.", "While one sign of carrier conducts, the coefficient depends on how the relaxation time changes with energy, and not on its length. The second set of values has scattering in proportion to the density of states, which in doped crystals missed measurements by more, nearly always falling short, and sometimes had the wrong sign.", "Doping only moves the Fermi level in the static crystal's bands, which is crude at 10²¹ per cm³. Phonon drag and polarons are left out, and whether the crystal can be so doped or so heated isn't calculated.", "The remaining notes are on the crystal's structure and ground state.", "The gap in r²SCAN is typically 20 to 30% too narrow, by our tests."], "caution": "Some of these results are doubtful; see the notes after them.", "structure": {"cell": {"a": 6.828, "c": 9.753}, "sites": [["Rb", "4f", "1/3", "2/3", 0.0595], ["Ge", "2b", 0, 0, 0], ["Si", "6h", 0.3728, 0.1392, 0.25], ["O", "6h", 0.4988, 0.4175, 0.25], ["O", "12i", 0.034, 0.7919, 0.6092]], "relaxed_in": "r²SCAN", "starting_structure": "a calculated one from the Materials Cloud three-dimensional crystals database, as copied in the data set Massive Atomic Diversity"}, "values": {"net_doping_per_cm3": [1e+18, 1e+19, 1e+20, 1e+21], "seebeck_coefficient_microvolt_per_K": {"300 K": [700, 502, 304, 119], "600 K": [768, 570, 372, 177], "900 K": [804, 605, 407, 210]}, "seebeck_coefficient_with_scattering_by_density_of_states_microvolt_per_K": {"300 K": [671, 473, 278, 93], "600 K": [736, 538, 340, 144], "900 K": [773, 575, 377, 180]}, "seebeck_coefficient_by_axis_microvolt_per_K": {"a": {"300 K": [692, 494, 297, 116], "600 K": [769, 570, 372, 180], "900 K": [809, 610, 412, 216]}, "c": {"300 K": [707, 509, 311, 122], "600 K": [768, 570, 371, 174], "900 K": [799, 601, 402, 204]}}, "conductivity_over_relaxation_time_1e18_per_ohm_m_s": {"300 K": [0.0097, 0.097, 0.95, 8.7], "600 K": [0.0079, 0.079, 0.78, 7.2], "900 K": [0.0064, 0.064, 0.63, 5.9]}, "conductivity_over_relaxation_time_by_axis_1e18_per_ohm_m_s": {"a": {"300 K": [0.007, 0.07, 0.69, 5.9], "600 K": [0.0055, 0.055, 0.55, 5.0], "900 K": [0.0045, 0.045, 0.45, 4.2]}, "c": {"300 K": [0.015, 0.15, 1.5, 14], "600 K": [0.013, 0.13, 1.3, 12], "900 K": [0.01, 0.1, 1.0, 9.3]}}, "fermi_level_below_the_valence_band_top_eV": {"300 K": [-0.15, -0.09, -0.03, 0.05], "600 K": [-0.36, -0.24, -0.12, 0.02], "900 K": [-0.58, -0.4, -0.22, -0.03]}, "conductivity_mass_in_electron_masses": {"300 K": [2.9, 2.9, 3.0, 3.3], "600 K": [3.6, 3.6, 3.6, 3.9], "900 K": [4.4, 4.4, 4.5, 4.8]}, "seebeck_mass_in_electron_masses": {"300 K": [4.9, 4.9, 4.9, 4.5], "600 K": [4.2, 4.2, 4.2, 3.9], "900 K": [3.7, 3.7, 3.7, 3.5]}, "highest_power_factor_over_relaxation_time_1e10_W_per_m_K2_s": {"300 K": 13, "600 K": 23, "900 K": 26}, "doping_at_that_power_factor_per_cm3": {"300 K": 5e+20, "600 K": 1e+21, "900 K": 1e+21}, "seebeck_coefficient_at_that_power_factor_microvolt_per_K": {"300 K": 165, "600 K": 180, "900 K": 210}, "gap_of_these_bands_eV": 5.16}, "ground_state": {"method": "r²SCAN", "program": "dft", "energy_above_hull_meV_per_atom": 0, "magnetic_order": "none"}, "notes_on_the_results": {"notes": ["The bands have a gap of 5.16 eV, against a gap of 5.16 eV without spin–orbit coupling.", "Within 0.3 eV of their top, the valence bands have maxima at M (3 valleys) and at H (2 valleys, 0.27 eV lower). Valleys with a barrier of under 15 meV between them count as one. Where two bands cross, the interpolation can make the crossing look like a valley.", "The sums count the calculated bands' states within 1.2 eV of the band edges, with BoltzTraP2's limit on the Fermi function's argument (fd._FD_XMAX) set to 60. For the second set, our script finds the mean squared velocity at each energy in bins of 0.005 meV, on up to eight randomly shifted k-meshes.", "BoltzTraP2 interpolated the bands from 261 k-points that symmetry leaves distinct, and misses further points near the edges by about 1 meV. The crystal's lattice planes lie up to 9.8 Å apart, so each k-point near a band edge was put on a line of 16 across the zone, at right angles to those planes. As a check, the sums were repeated with lines of half as many, and with a Fourier series that is smoother from one line to the next, each time with other random shifts. That changes the given tables of Seebeck coefficients and conductivities by 4% or less, with a coefficient's size taken as at least 86 μV/K and at most 500.", "The highest power factor is sought among the dopings of 10¹⁷ to 10²¹ per cm³ that give the coefficient the carriers' own sign, and leave the Fermi level within 0.5 eV of the gap. At 900 K it is still rising at one of those limits."]}, "run_times": {"this_property": ["r²SCAN+SOC single point with band energies, 3 runs (30 atoms, 48 k-points): from 19 s (bands at 24 k-points) to 1.9 min (bands at 110 k-points) on 16 vCPUs, summing to 2.6 min.", "r²SCAN+SOC single point with band energies (30 atoms, 48 k-points, bands at 161 k-points): 3.9 min on 16 vCPUs (Intel Xeon).", "BoltzTraP2, band interpolation and Boltzmann transport, 3 runs (30 atoms, 15 bands): from 21 s (261 irreducible k-points) to 24 s (173 irreducible k-points) on 4 vCPUs (Intel Xeon), summing to 68 s.", "BoltzTraP2, band interpolation and search for valleys (30 atoms, 15 bands, 106 irreducible k-points): 2 s on 4 vCPUs (AMD EPYC).", "Together these used 1.8 vCPU-hours."]}}